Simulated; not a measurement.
{"formula": "Co4Al3Ge", "space_group": "Pmmm", "property": "relaxed structure and formation energy", "method": {"name": "r²SCAN", "program": "dft", "known_error": "On magnetic metals in our tests, it missed measured formation enthalpies by 0.08 eV per atom and volumes by 2% on average. Its competing phases and elements may have used one too. Put on one zero, their energies agreed within 0.13 meV per atom in nine of ten, but about one magnetic run in fifty ended in another state."}, "notes": ["A learned potential took the relaxation's first steps, and DFT finished it. No distortion of lower symmetry was looked for, except any that an order of spins or orbitals brings, so the crystal may be unstable against one.", "The hull is built from a list of measured and predicted phases of these elements, in the same method. Most of those were relaxed by a learned potential and then loosely by DFT, which in a few left the potential's cell as it was.", "In our tests the cohesive energies of 22 transition metals missed by 0.4 eV per atom on average, and a compound carries its elements' errors in proportion.", "The states at the Fermi level are averaged over about 0.1 eV.", "A label such as Co1 counts that element's sites, in the structure's order.", "The formation energy is relative to ferromagnetic fcc Co (lower in r²SCAN than its usual form), fcc Al and diamond Ge.", "Our list of phases has no other structure of this formula, so none was compared.", "r²SCAN puts the magnetic metals Cr, Fe and Co too low in energy beside many of their compounds, so one that has been made can seem unstable, most of all where that element is among its competing phases. In our tests, the formation energies of CoSb, Co₂P, Zr₂Co, HfCo₂, FeGe, FeSi and Cr₃Si lay about 0.1 to 0.2 eV per atom above measured ones, but those of Pt's alloys with Cr or Fe (CrPt₃, FePt, FePt₃ and Fe₃Pt) lay about as far below.", "r²SCAN can give a metal moments that are too large, or that the real one lacks, and can choose the wrong order."], "caution": "Some of these results are doubtful; see the notes after them.", "values": {"formation_energy_eV_per_atom": -0.403, "energy_above_hull_meV_per_atom": 27, "cohesive_energy_eV_per_atom": 4.6, "band_gap_eV": 0.0, "states_at_fermi_level_per_eV_per_atom": 0.26, "unenhanced_sommerfeld_coefficient_mJ_per_K2_per_mol_of_atoms": 0.6, "density_g_per_cm3": 7.02, "volume_Å3_per_atom": 11.5, "magnetic_order": "antiferromagnetic", "kind_of_order_is_decided_in_this_method": true, "net_moment_μB_per_formula_unit": 0.0, "dimensions_of_bonding": 3, "is_polar": false, "nearest_neighbours_Å": {"Co–Ge": 2.42, "Co–Al": 2.43}, "neighbours": {"Co1": "8 Al (4 at 2.43 and 4 at 2.46 Å) and 6 Co (4 at 2.86 and 2 at 2.89 Å)", "Co2": "4 Ge at 2.46 Å, 4 Al at 2.50 Å and 6 Co (4 at 2.79 and 2 at 2.89 Å)", "Co3": "2 Ge at 2.42 Å, 6 Al (4 at 2.47 and 2 at 2.50 Å) and 6 Co (2 at 2.79, 2 at 2.86 and 2 at 2.89 Å)", "Al1": "8 Co (4 at 2.46 and 4 at 2.50 Å) and 6 Al (4 at 2.79 and 2 at 2.89 Å)", "Al2": "8 Co (2 at 2.43, 4 at 2.47 and 2 at 2.50 Å), 4 Al (2 at 2.79 and 2 at 2.89 Å) and 2 Ge at 2.85 Å", "Ge": "8 Co (4 at 2.42 and 4 at 2.46 Å) and 4 Al at 2.85 Å"}, "shortest_distances_of_other_pairs_Å": {"Ge–Ge": 2.89}, "lowest_mixture_of_other_formulas": [{"formula": "CoAl", "space_group": "Pm-3m", "share_of_atoms": 0.75, "formation_energy_eV_per_atom": -0.537, "structure_is_from": "the Materials Project"}, {"formula": "CoGe", "space_group": "Pnma", "share_of_atoms": 0.25, "formation_energy_eV_per_atom": -0.104, "structure_is_by_analogy": true}], "energy_above_that_mixture_meV_per_atom": 27}, "structure": {"cell": {"a": 2.887, "b": 3.994, "c": 7.982}, "sites": [["Co", "1a", 0, 0, 0], ["Co", "1c", 0, 0, 0.5], ["Co", "2r", 0, 0.5, 0.2565], ["Al", "1f", 0.5, 0.5, 0], ["Al", "2s", 0.5, 0, 0.2448], ["Ge", "1h", 0.5, 0.5, 0.5]], "relaxed_in": "r²SCAN", "before_relaxation": {"source": "a calculated one from the Alexandria database", "space_group": "Pmmm", "cell": {"a": 2.882, "b": 4.038, "c": 8.075}, "sites": [["Co", "1a", 0, 0, 0], ["Co", "1c", 0, 0, 0.5], ["Co", "2r", 0, 0.5, 0.2554], ["Al", "1f", 0.5, 0.5, 0], ["Al", "2s", 0.5, 0, 0.2451], ["Ge", "1h", 0.5, 0.5, 0.5]]}}, "notes_on_the_results": {"notes": ["The relaxed crystal is itself among the listed phases, one from Alexandria.", "In its magnetic order, a distortion strains the crystal by up to 1.4%, which is averaged out in the structure that is given.", "Its electrons could fill whole bands, but these overlap the next by at least 1.17 eV."]}, "run_times": {"relaxation_and_ground_state": ["The learned potential PET-OMat, first guess at the structure, which DFT may not use (8 atoms): 11 s on 4 vCPUs (AMD EPYC).", "r²SCAN single point, 6 runs (8 atoms): from 9 s (96 k-points, spin-polarised) to 28 s (504 k-points, spin-polarised, light settings) on 4 vCPUs (AMD EPYC), summing to 96 s.", "r²SCAN single point, 14 runs (spin-polarised): from 9 s to 22 s (both of those: 16 atoms, 256 k-points, light settings) on 16 vCPUs (AMD EPYC), summing to 3.2 min.", "r²SCAN relaxation, 3 runs (spin-polarised): from 10 s (8 atoms, 420 k-points, 5 steps) to 25 s (16 atoms, 432 k-points, 4 steps) on 16 vCPUs (AMD EPYC), summing to 60 s.", "r²SCAN single point, 3 runs (8 atoms, 504 k-points, spin-polarised, light settings): 31 s to 4.4 min each on 4 vCPUs (AMD EPYC), summing to 7.8 min.", "r²SCAN single point, 6 runs (16 atoms, 256 k-points, spin-polarised, light settings): 16 to 81 s each on 16 vCPUs, summing to 4.2 min.", "r²SCAN single point with band energies (16 atoms, 432 k-points, bands at 328 k-points, spin-polarised): 35 s on 16 vCPUs (AMD EPYC).", "Together these used 3.0 vCPU-hours."]}}